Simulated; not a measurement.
{"formula": "Sc6SeO12", "space_group": "R-3", "property": "infrared spectrum", "method": {"name": "r²SCAN, from the harmonic vibrations at Γ and the Born charges", "program": "dft", "known_error": "In our tests of r²SCAN on 200 measured infrared and Raman lines of 41 crystals, half of the frequencies were within 1.6% and nine in ten within 7%, soft ones worst, but no intensity was compared with a measurement."}, "notes": ["By symmetry, the optical modes are 9Ag + 9Eg, seen in Raman spectra alone; and 9Au + 9Eu, seen in infrared spectra alone.", "Only a few kinds of bond are examined in naming a mode's motion, so it may also stretch others.", "The lines are at their harmonic, transverse frequencies. Stability away from Γ wasn't calculated. Intensities are areas, averaged over directions and for a mole of the formula as it's written. A relative one has the largest as 100, and is null where symmetry forbids the line. Brackets give the direction of the field that is absorbed. Only the main shares of the kinetic energy are given.", "The remaining notes are on the crystal's structure and ground state.", "The gap in r²SCAN is typically 20 to 30% too narrow, by our tests."], "values": {"infrared_active_lines": 18, "strongest_line_cm-1": 451, "its_intensity_km_per_mol": 5848, "total_intensity_km_per_mol": 19721, "highest_polar_longitudinal_frequency_cm-1": 747, "lines": [{"frequency_cm-1": 152, "symmetry": "Eg", "relative_intensity": null, "raman_active": true, "kinetic_energy": "Sc 78%, O 22%"}, {"frequency_cm-1": 171, "symmetry": "Au (∥ c)", "relative_intensity": 4, "raman_active": false, "kinetic_energy": "Sc 83%"}, {"frequency_cm-1": 178, "symmetry": "Ag", "relative_intensity": null, "raman_active": true, "kinetic_energy": "O 51%, Sc 49%"}, {"frequency_cm-1": 191, "symmetry": "Eu (⊥ c)", "relative_intensity": 19, "raman_active": false, "kinetic_energy": "Sc 50%, O 30%, Se 20%"}, {"frequency_cm-1": 215, "symmetry": "Eg", "relative_intensity": null, "raman_active": true, "kinetic_energy": "Sc 64%, O 36%"}, {"frequency_cm-1": 232, "symmetry": "Ag", "relative_intensity": null, "raman_active": true, "kinetic_energy": "Sc 74%, O 26%"}, {"frequency_cm-1": 234, "symmetry": "Eu (⊥ c)", "relative_intensity": 18, "raman_active": false, "kinetic_energy": "Sc 64%, O 32%"}, {"frequency_cm-1": 234, "symmetry": "Au (∥ c)", "relative_intensity": 9, "raman_active": false, "kinetic_energy": "Sc 45%, Se 34%, O 21%"}, {"frequency_cm-1": 252, "symmetry": "Ag", "relative_intensity": null, "raman_active": true, "kinetic_energy": "Sc 78%, O 22%"}, {"frequency_cm-1": 258, "symmetry": "Eg", "relative_intensity": null, "raman_active": true, "kinetic_energy": "O 61%, Sc 39%"}, {"frequency_cm-1": 304, "symmetry": "Eu (⊥ c)", "relative_intensity": 31, "raman_active": false, "kinetic_energy": "O 44%, Sc 43%"}, {"frequency_cm-1": 330, "symmetry": "Eu (⊥ c)", "relative_intensity": 1, "raman_active": false, "kinetic_energy": "O 58%, Sc 39%"}, {"frequency_cm-1": 332, "symmetry": "Ag", "relative_intensity": null, "raman_active": true, "kinetic_energy": "Sc 69%, O 31%"}, {"frequency_cm-1": 338, "symmetry": "Au (∥ c)", "relative_intensity": 27, "raman_active": false, "kinetic_energy": "O 87%"}, {"frequency_cm-1": 357, "symmetry": "Au (∥ c)", "relative_intensity": 0, "raman_active": false, "kinetic_energy": "Sc 67%, O 32%"}, {"frequency_cm-1": 357, "symmetry": "Eg", "relative_intensity": null, "raman_active": true, "kinetic_energy": "O 81%, Sc 19%"}, {"frequency_cm-1": 373, "symmetry": "Ag", "relative_intensity": null, "raman_active": true, "kinetic_energy": "O 81%, Sc 19%"}, {"frequency_cm-1": 388, "symmetry": "Eg", "relative_intensity": null, "raman_active": true, "kinetic_energy": "O 62%, Sc 38%"}, {"frequency_cm-1": 392, "symmetry": "Au (∥ c)", "relative_intensity": 54, "raman_active": false, "kinetic_energy": "O 79%, Sc 17%"}, {"frequency_cm-1": 395, "symmetry": "Eu (⊥ c)", "relative_intensity": 25, "raman_active": false, "kinetic_energy": "O 91%"}, {"frequency_cm-1": 449, "symmetry": "Eg", "relative_intensity": null, "raman_active": true, "kinetic_energy": "O 54%, Sc 46%"}, {"frequency_cm-1": 450, "symmetry": "Au (∥ c)", "relative_intensity": 1, "raman_active": false, "kinetic_energy": "O 68%, Sc 23%"}, {"frequency_cm-1": 451, "symmetry": "Eu (⊥ c)", "relative_intensity": 100, "raman_active": false, "kinetic_energy": "O 43%, Sc 28%, Se 28%"}, {"frequency_cm-1": 491, "symmetry": "Ag", "relative_intensity": null, "raman_active": true, "kinetic_energy": "O 99%"}, {"frequency_cm-1": 495, "symmetry": "Eu (⊥ c)", "relative_intensity": 30, "raman_active": false, "kinetic_energy": "O 73%"}, {"frequency_cm-1": 497, "symmetry": "Eg", "relative_intensity": null, "raman_active": true, "kinetic_energy": "O 90%"}, {"frequency_cm-1": 503, "symmetry": "Au (∥ c)", "relative_intensity": 3, "raman_active": false, "kinetic_energy": "O 76%, Se 16%"}, {"frequency_cm-1": 512, "symmetry": "Ag", "relative_intensity": null, "raman_active": true, "kinetic_energy": "O 95%"}, {"frequency_cm-1": 546, "symmetry": "Au (∥ c)", "relative_intensity": 3, "raman_active": false, "kinetic_energy": "O 99%"}, {"frequency_cm-1": 597, "symmetry": "Eg", "relative_intensity": null, "raman_active": true, "kinetic_energy": "O 99%", "motion": "stretches Se–O"}, {"frequency_cm-1": 600, "symmetry": "Ag", "relative_intensity": null, "raman_active": true, "kinetic_energy": "O 96%"}, {"frequency_cm-1": 607, "symmetry": "Eu (⊥ c)", "relative_intensity": 2, "raman_active": false, "kinetic_energy": "O 96%"}, {"frequency_cm-1": 618, "symmetry": "Au (∥ c)", "relative_intensity": 3, "raman_active": false, "kinetic_energy": "O 94%"}, {"frequency_cm-1": 648, "symmetry": "Eu (⊥ c)", "relative_intensity": 7, "raman_active": false, "kinetic_energy": "O 97%"}, {"frequency_cm-1": 706, "symmetry": "Eg", "relative_intensity": null, "raman_active": true, "kinetic_energy": "O 96%"}, {"frequency_cm-1": 722, "symmetry": "Ag", "relative_intensity": null, "raman_active": true, "kinetic_energy": "O 99%", "motion": "stretches Se–O"}]}, "structure": {"cell": {"a": 9.091, "c": 8.712}, "sites": [["Sc", "18f", 0.0406, 0.2545, 0.6417], ["Se", "3a", 0, 0, 0], ["O", "18f", 0.0283, 0.2225, 0.3993], ["O", "18f", 0.0399, 0.1841, 0.8875]], "relaxed_in": "r²SCAN", "starting_structure": "a calculated one from the Alexandria database"}, "ground_state": {"method": "r²SCAN", "program": "dft", "energy_above_hull_meV_per_atom": 2, "magnetic_order": "none"}, "notes_on_the_results": {"notes": ["The Born charges, as means over directions and each element's atoms, are 3.85 for Sc, 5.29 for Se and −2.37 for O. A line's dipole needn't follow from the mean Born charges, since their principal values run from −3.02 to −1.72 for O."]}, "run_times": {"this_property": ["r²SCAN DFPT Γ-point phonons, permittivity and Born charges with their ground state (19 atoms, 54 k-points, further k-points of its own for the field's response): 91 s on 4 vCPUs (Intel Xeon 6975P-C)."]}}